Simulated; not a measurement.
{"formula": "BaYS2F", "space_group": "P4/mmm", "property": "Seebeck coefficient against doping and temperature", "of": {"carriers": "electrons"}, "method": {"name": "Boltzmann equation at a constant relaxation time, on HSE06's bands with spin–orbit coupling, as our own script fitted them to its levels and r²SCAN's", "program": "The DFT code and BoltzTraP2 26.3.1", "known_error": "In our only tests with gaps over 1 eV in r²SCAN, on three oxides and TiCoSb, whose gaps reach 2.2 eV, it fell short of all 14 measured coefficients, typically by a third."}, "notes": ["BoltzTraP2 interpolated the bands from 155 k-points that symmetry leaves distinct, and misses further points near the edges by about 1 meV.", "Each mass is that of one parabolic band with as many electrons and the same conductivity or Seebeck coefficient.", "The values without an axis are for grains of all orientations side by side.", "While one sign of carrier conducts, the coefficient depends on how the relaxation time changes with energy, and not on its length. The second set of values has scattering in proportion to the density of states, which in doped crystals missed measurements by more, nearly always falling short, and sometimes had the wrong sign.", "Doping only moves the Fermi level in the static crystal's bands, which is crude at 10²¹ per cm³. Phonon drag and polarons are left out, and whether the crystal can be so doped or so heated isn't calculated.", "The remaining notes are on the crystal's structure and ground state.", "The gap in r²SCAN+rVV10 is typically 20 to 30% too narrow, by our tests."], "caution": "Some of these results are doubtful; see the notes after them.", "structure": {"cell": {"a": 5.328, "c": 4.324}, "sites": [["Ba", "1a", 0, 0, 0], ["Y", "1d", 0.5, 0.5, 0.5], ["S", "2e", 0, 0.5, 0.5], ["F", "1c", 0.5, 0.5, 0]], "relaxed_in": "r²SCAN+rVV10", "starting_structure": "a calculated one from the Alexandria database"}, "values": {"net_doping_per_cm3": [1e+18, 1e+19, 1e+20, 1e+21], "seebeck_coefficient_microvolt_per_K": {"300 K": [-402, -212, -68, null], "600 K": [-493, -298, -126, null], "900 K": [-551, -354, -173, null]}, "seebeck_coefficient_with_scattering_by_density_of_states_microvolt_per_K": {"300 K": [-351, -167, -41, null], "600 K": [-441, -247, -82, null], "900 K": [-492, -296, -117, null]}, "seebeck_coefficient_by_axis_microvolt_per_K": {"a": {"300 K": [-402, -211, -68, null], "600 K": [-493, -297, -125, null], "900 K": [-549, -353, -171, null]}, "c": {"300 K": [-404, -214, -71, null], "600 K": [-499, -304, -133, null], "900 K": [-564, -368, -191, null]}}, "conductivity_over_relaxation_time_1e18_per_ohm_m_s": {"300 K": [0.072, 0.72, 6.7, null], "600 K": [0.069, 0.68, 6.4, null], "900 K": [0.065, 0.65, 6.2, null]}, "conductivity_over_relaxation_time_by_axis_1e18_per_ohm_m_s": {"a": {"300 K": [0.1, 0.99, 9.1, null], "600 K": [0.095, 0.94, 8.8, null], "900 K": [0.09, 0.89, 8.5, null]}, "c": {"300 K": [0.017, 0.17, 1.7, null], "600 K": [0.017, 0.17, 1.6, null], "900 K": [0.017, 0.17, 1.7, null]}}, "fermi_level_above_the_conduction_band_bottom_eV": {"300 K": [-0.06, 0.01, 0.15, null], "600 K": [-0.17, -0.04, 0.13, null], "900 K": [-0.3, -0.12, 0.1, null]}, "conductivity_mass_in_electron_masses": {"300 K": [0.39, 0.39, 0.42, null], "600 K": [0.41, 0.41, 0.44, null], "900 K": [0.43, 0.43, 0.45, null]}, "seebeck_mass_in_electron_masses": {"300 K": [0.49, 0.49, 0.5, null], "600 K": [0.5, 0.5, 0.51, null], "900 K": [0.52, 0.52, 0.54, null]}, "highest_power_factor_over_relaxation_time_1e10_W_per_m_K2_s": {"300 K": 3.7, "600 K": 12, "900 K": 24}, "doping_at_that_power_factor_per_cm3": {"300 K": 3e+19, "600 K": 8e+20, "900 K": 8e+20}, "seebeck_coefficient_at_that_power_factor_microvolt_per_K": {"300 K": -136, "600 K": -53, "900 K": -75}, "with_a_coefficient_of_at_least_100_microvolt_per_K": {"highest_power_factor_over_relaxation_time_1e10_W_per_m_K2_s": {"600 K": 10, "900 K": 21}, "doping_at_that_power_factor_per_cm3": {"600 K": 9e+19, "900 K": 4e+20}, "seebeck_coefficient_at_that_power_factor_microvolt_per_K": {"600 K": -130, "900 K": -101}}, "gap_of_these_bands_eV": 2.86}, "ground_state": {"method": "r²SCAN+rVV10", "program": "dft", "energy_above_hull_meV_per_atom": 48, "magnetic_order": "none"}, "notes_on_the_results": {"notes": ["The bands are r²SCAN's, corrected by a fit to HSE06's own levels at 60 k-points. Near the edges the fit misses a point that is left out of it by about 1 meV, on average.", "The bands have a gap of 2.86 eV, against a gap of 2.33 eV in r²SCAN with spin–orbit coupling.", "Within 0.3 eV of their bottom, the conduction bands have minima at Γ (one valley).", "A null Seebeck coefficient at one doping is where the Fermi level would lie over 0.5 eV beyond the gap, which wasn't calculated.", "The highest power factor is sought among the dopings of 10¹⁷ to 10²¹ per cm³ that give the coefficient the carriers' own sign, and leave the Fermi level within 0.5 eV of the gap. At 600 and 900 K it is still rising at one of those limits. At 600 and 900 K its coefficient is under 100 μV/K in size, so the carriers' own conduction of heat would leave a poor thermoelectric."]}, "run_times": {"this_property": ["r²SCAN single point, 2 runs (5 atoms): 7 s (72 k-points) and 10 s (300 k-points) on 4 vCPUs (AMD EPYC).", "r²SCAN single point with band energies, 2 runs (5 atoms, 72 k-points): 7 s (bands at 6 k-points) and 8 s (bands at 59 k-points) on 4 vCPUs (AMD EPYC).", "r²SCAN+SOC single point with band energies, 3 runs (5 atoms, 72 k-points): from 12 s (bands at 4 k-points) to 26 s (bands at 42 k-points) on 4 vCPUs (Intel Xeon), summing to 54 s.", "r²SCAN+SOC single point with band energies, 2 runs (5 atoms, 72 k-points): 7 s (bands at 60 k-points) and 11 s (bands at 89 k-points) on 16 vCPUs (Intel Xeon).", "Gaussian-process model of a hybrid's correction to the bands, 3 runs: 1 s each on 4 vCPUs (AMD EPYC), summing to 3 s.", "HSE06+SOC single point with band energies, 2 runs (5 atoms, 54 k-points, light settings): 34 s (bands at 28 k-points) and 41 s (bands at 20 k-points) on 16 vCPUs (Intel Xeon).", "BoltzTraP2, band interpolation and Boltzmann transport (5 atoms, 6 bands, 155 irreducible k-points): 5 s on 4 vCPUs (AMD EPYC).", "BoltzTraP2, band interpolation and search for valleys (5 atoms, 6 bands, 155 irreducible k-points): 2 s on 4 vCPUs (AMD EPYC).", "Together these used 31 vCPU-minutes."]}}